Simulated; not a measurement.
{"formula": "C4H6N6O5", "space_group": "P2_1", "property": "electric field gradients and quadrupole couplings", "method": {"name": "r²SCAN+rVV10", "program": "dft", "known_error": "In our tests on 74 crystals, 83 quadrupole couplings of various elements lay typically 10% from the measured ones, and within 25% four times in five, though small ones can be far off."}, "notes": ["The gradients are for atoms at rest. Vzz is the tensor's principal value of largest size. A coupling is the size of eQVzz/h, for the isotope's tabulated quadrupole moment Q (Stone, IAEA, INDC(NDS)-0833, 2021). A site's number counts its element's sites in the structure's order.", "Our tests had no ²H, and no ¹⁴N in a molecule. Where water or a CH₃, NH₃ or NH₄ group turns, a measured coupling is an average, and can be far smaller.", "The remaining notes are on the crystal's structure and ground state.", "In a crystal of molecules, the gap in r²SCAN+rVV10 was typically 35 to 45% narrower than by G₀W₀ in our tests."], "caution": "Some of these results are doubtful; see the notes after them.", "values": {"sites": {"C1": {"Vzz_1e21_V_per_m2": 1.82, "asymmetry": 0.36}, "C2": {"Vzz_1e21_V_per_m2": -4.38, "asymmetry": 0.81}, "C3": {"Vzz_1e21_V_per_m2": -1.66, "asymmetry": 0.82}, "C4": {"Vzz_1e21_V_per_m2": 4.29, "asymmetry": 0.04}, "H1": {"Vzz_1e21_V_per_m2": 2.66, "asymmetry": 0.06, "isotope": "2H", "quadrupole_coupling_size_MHz": 0.184, "highest_NQR_line_MHz": 0.141}, "H2": {"Vzz_1e21_V_per_m2": 2.73, "asymmetry": 0.07, "isotope": "2H", "quadrupole_coupling_size_MHz": 0.189, "highest_NQR_line_MHz": 0.145}, "H3": {"Vzz_1e21_V_per_m2": 2.74, "asymmetry": 0.08, "isotope": "2H", "quadrupole_coupling_size_MHz": 0.189, "highest_NQR_line_MHz": 0.145}, "H4": {"Vzz_1e21_V_per_m2": 2.69, "asymmetry": 0.21, "isotope": "2H", "quadrupole_coupling_size_MHz": 0.186, "highest_NQR_line_MHz": 0.149}, "H5": {"Vzz_1e21_V_per_m2": 2.8, "asymmetry": 0.1, "isotope": "2H", "quadrupole_coupling_size_MHz": 0.193, "highest_NQR_line_MHz": 0.15}, "H6": {"Vzz_1e21_V_per_m2": 2.81, "asymmetry": 0.08, "isotope": "2H", "quadrupole_coupling_size_MHz": 0.194, "highest_NQR_line_MHz": 0.15}, "O1": {"Vzz_1e21_V_per_m2": 21.6, "asymmetry": 0.86, "isotope": "17O", "quadrupole_coupling_size_MHz": 13.3, "highest_NQR_line_MHz": 3.61}, "O2": {"Vzz_1e21_V_per_m2": -20.5, "asymmetry": 1.0, "isotope": "17O", "quadrupole_coupling_size_MHz": 12.7, "highest_NQR_line_MHz": 3.36}, "O3": {"Vzz_1e21_V_per_m2": -22.1, "asymmetry": 0.69, "isotope": "17O", "quadrupole_coupling_size_MHz": 13.7, "highest_NQR_line_MHz": 3.81}, "O4": {"Vzz_1e21_V_per_m2": -22.1, "asymmetry": 0.69, "isotope": "17O", "quadrupole_coupling_size_MHz": 13.7, "highest_NQR_line_MHz": 3.81}, "O5": {"Vzz_1e21_V_per_m2": -11.6, "asymmetry": 0.87, "isotope": "17O", "quadrupole_coupling_size_MHz": 7.16, "highest_NQR_line_MHz": 1.94}, "N1": {"Vzz_1e21_V_per_m2": -9.19, "asymmetry": 0.5, "Vzz_axis": "at 37° to its shortest bond (to C)", "isotope": "14N", "quadrupole_coupling_size_MHz": 4.54, "highest_NQR_line_MHz": 3.98}, "N2": {"Vzz_1e21_V_per_m2": -7.72, "asymmetry": 0.15, "Vzz_axis": "at 83° to its shortest bond (to C)", "isotope": "14N", "quadrupole_coupling_size_MHz": 3.81, "highest_NQR_line_MHz": 3.0}, "N3": {"Vzz_1e21_V_per_m2": -1.24, "asymmetry": 0.53, "Vzz_axis": "at 85° to its shortest bond (to O)", "isotope": "14N", "quadrupole_coupling_size_MHz": 0.614, "highest_NQR_line_MHz": 0.541}, "N4": {"Vzz_1e21_V_per_m2": -11.8, "asymmetry": 0.57, "Vzz_axis": "at 89° to its shortest bond (to N)", "isotope": "14N", "quadrupole_coupling_size_MHz": 5.83, "highest_NQR_line_MHz": 5.2}, "N5": {"Vzz_1e21_V_per_m2": -1.04, "asymmetry": 0.92, "Vzz_axis": "at 62° to its shortest bond (to O)", "isotope": "14N", "quadrupole_coupling_size_MHz": 0.513, "highest_NQR_line_MHz": 0.503}, "N6": {"Vzz_1e21_V_per_m2": -7.18, "asymmetry": 0.95, "Vzz_axis": "at 89° to the line to its nearest atom, an H", "isotope": "14N", "quadrupole_coupling_size_MHz": 3.55, "highest_NQR_line_MHz": 3.5}}}, "structure": {"cell": {"a": 6.523, "b": 5.379, "c": 11.363, "beta": 96.71}, "sites": [["C", "2a", 0.029, 0, 0.1525], ["C", "2a", 0.0387, 0.8809, 0.7229], ["C", "2a", 0.2543, 0.7143, 0.8992], ["C", "2a", 0.3465, 0.994, 0.6125], ["H", "2a", 0.1191, 0.3637, 0.3184], ["H", "2a", 0.0695, 0.07, 0.753], ["H", "2a", 0.3055, 0.0797, 0.526], ["H", "2a", 0.3695, 0.4223, 0.0158], ["H", "2a", 0.3658, 0.1339, 0.6818], ["H", "2a", 0.4897, 0.8916, 0.6123], ["O", "2a", 0.0193, 0.4708, 0.6038], ["O", "2a", 0.2659, 0.577, 0.4991], ["O", "2a", 0.2866, 0.7163, 0.1905], ["O", "2a", 0.3455, 0.0999, 0.2461], ["O", "2a", 0.3862, 0.8768, 0.9063], ["N", "2a", 0.0765, 0.3614, 0.9264], ["N", "2a", 0.0673, 0.7176, 0.8259], ["N", "2a", 0.1554, 0.615, 0.5773], ["N", "2a", 0.185, 0.8257, 0.6407], ["N", "2a", 0.2349, 0.9332, 0.2003], ["N", "2a", 0.2515, 0.4905, 0.9564]], "relaxed_in": "r²SCAN+rVV10", "starting_structure": "a measured one from the Crystallography Open Database"}, "ground_state": {"method": "r²SCAN+rVV10", "program": "dft", "energy_above_hull_meV_per_atom": 520, "magnetic_order": "none"}, "notes_on_the_results": {"notes": ["By Löwdin's projections, N1's p orbital along the axis of Vzz holds 1.54 electrons, and the two across it 1.09 each on average; N2's p orbital along the axis of Vzz holds 1.54 electrons, and the two across it 1.19 each on average; N4's p orbital along the axis of Vzz holds 1.59 electrons, and the two across it 1.11 each on average. These counts move charge from anions to cations, so they compare only between sites with like neighbours, and to about 0.03 electron. In our tests such counts followed large changes of a gradient, but not always those of about 10%.", "Where the asymmetry is near 1, Vzz's sign and axis say little.", "The remaining notes are on the crystal's structure and ground state.", "Its volume ends 6% smaller than in the measured structure from which it began. The calculation leaves out thermal and zero-point expansion."]}, "run_times": {"this_property": ["r²SCAN+rVV10 single point with electric field gradients (42 atoms, 108 k-points): 29 s on 16 vCPUs (Intel Xeon).", "r²SCAN+rVV10 single point (42 atoms, 108 k-points): 40 s on 16 vCPUs (Intel Xeon).", "Together these used 18 vCPU-minutes."]}}